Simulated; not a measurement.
{"formula": "CsPbBr3", "space_group": "Pnma", "property": "the gap and the moments in a hybrid functional", "method": {"name": "a hybrid functional, starting from the crystal as relaxed in r²SCAN+rVV10", "program": "dft", "settings": {"hybrid": "PBE0"}, "run_in": "PBE0", "as_run": ["The DFT code calculated the crystal as relaxed in r²SCAN+rVV10, with no atom moved, in PBE0, which has 25% exact exchange at every range, with the rest of exchange and correlation from PBE."], "in_general": "Bands and any moments are made self-consistent in the hybrid from the ground state's magnetic order, with atoms held and without spin–orbit coupling. The less a crystal screens, the more exact exchange it needs. In our tests against 125 nonmagnetic solids' measured gaps, HSE06 was mostly nearer where PBE0 gave under 5 eV, which averaged 0.5 too wide. PBE0 was nearer above. Beyond 6.5 eV both fell short. The DFT code gives the levels and the moments, and our own scripts find the band edges among them.", "caveats": ["Spin–orbit coupling, which is left out, may narrow this gap. In our tests on 186 insulators with lead, pooled over methods from PBE and r²SCAN to hybrids and G₀W₀, it took 0.3 eV off the gap in the median, and up to 1.4."]}, "notes": ["The DFT code calculated the crystal as relaxed in r²SCAN+rVV10, with no atom moved, in PBE0, which has 25% exact exchange at every range, with the rest of exchange and correlation from PBE."], "structure": {"cell": {"a": 8.434, "b": 11.736, "c": 7.909}, "sites": [["Cs", "4c", 0.0727, 0.25, 0.4746], ["Pb", "4a", 0, 0, 0], ["Br", "4c", 0.4958, 0.25, 0.57], ["Br", "8d", 0.196, 0.5362, 0.6891]], "relaxed_in": "r²SCAN+rVV10", "starting_structure": "a measured one from the Crystallography Open Database"}, "values": {"band_gap_by_PBE0_in_eV": 3.27}, "notes_on_the_results": {"notes": ["Band gap (PBE0): 3.27 eV, direct, at Γ. Spin–orbit coupling, which is left out, may narrow this gap. In our tests on 186 insulators with lead, pooled over methods from PBE and r²SCAN to hybrids and G₀W₀, it took 0.3 eV off the gap in the median, and up to 1.4. r²SCAN+rVV10's own gap is 2.34 eV, and direct."]}, "run_times": {"this_calculation": ["PBE0 single point with band energies (20 atoms, 18 k-points, bands at 3 k-points): 2.0 min on 32 vCPUs (AMD EPYC)."]}}